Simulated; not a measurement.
{"title": "First ligand exchange, on θ-TaN(0001), with a full layer of NH in the places of the next N: ZnEt₂ binds at N–H and loses Et as C₂H₆", "sort": "first ligand exchange", "process": "Steps of this sort occur in a precursor's half-cycle of atomic layer deposition. These molecules and this surface are one of many combinations that were calculated for comparison, and need not be a working process.", "equation": "N–H* + ZnEt₂ → N–ZnEt* + C₂H₆", "notation": "A star marks what is bound to the surface. Et is ethyl.", "surface": "θ-TaN(0001), with a full layer of NH in the places of the next N", "molecules": ["ZnEt₂, diethylzinc (DEZ)", "C₂H₆, ethane"], "series": [{"series": "on several surfaces: ZnEt₂ binds at X–H and loses Et as C₂H₆", "what_changes": "the surface", "here": "θ-TaN(0001), with a full layer of NH in the places of the next N"}], "method": {"slab": "The slab was cut from the bulk crystal, with 7 atomic layers, and Ta outermost on both sides. The lowest 3 are held at the bulk's places. The cell has r²SCAN+rVV10's own lattice constants. θ-TaN has the structure of WC, and isn't the usual hexagonal phase, ε. Barrier films are mostly cubic or amorphous. The full, ordered layer is an idealised ending. For this record DFT relaxed all but the 36 held atoms of the slab's 108 (Ta₄₈N₄₈H₁₂), in a periodic cell of 10.15 by 10.15 Å at 120° (0.89 nm²) that is 27.5 Å high.", "dft": "Plane-wave PAW DFT in our DFT code, with a cutoff of 510 eV (around which the plane waves fade out), a 3×3 mesh of k-points shifted from Γ by 0.5 and 0.5 of a step, Gaussian smearing of 0.2 eV and a dipole correction. Each gas is one molecule in a box, at the same cutoff. Structures were converged on r²SCAN+rVV10's own forces, to 0.03 eV/Å unless a doubt says otherwise, by our optimiser, in which a learned potential only chooses the next point. Each energy is then a single point with a search for lower electronic states, magnetic ones included. The values in rev-vdW-DF2 and RPBE are such single points on r²SCAN+rVV10's structures, and not those methods' own minima or saddles. RPBE has no dispersion term, so can put a state that dispersion binds, as it does a large adsorbed molecule, far too high.", "search": "Paths were searched with the potential PET-MAD (PET-MAD-S 1.6, learned from r²SCAN without spin), with D3(BJ) added. From 8 choices of reacting atoms it relaxed 221 poses with the bonds half made, tried to climb from 32 of them to saddles, and drove the bonds from 20 other starts, and found 48 paths, repeats included. The choices were of these sorts: at an NH bonded to three Ta, with that group's own hydrogen; at an NH bonded to three Ta, with the proton of a neighbour, an NH bonded to three Ta; at an NH bonded to three Ta, with that group's own hydrogen, from a start that also touches an NH bonded to three Ta. A second learned potential made 178 further searches for saddles and relaxed 200 poses of the adsorbed gas. 8 of the lowest paths were then tried in DFT. A path, or another reaction altogether, may exist.", "warnings": "The optimiser's points go through the program's interface for dynamics, which can warn of a trajectory's energy whenever the search jumps to an unrelated structure. A real change of electronic state at a given structure shows against its single point, and is then listed as a doubt."}, "known_errors": ["This sort of step missed our check against measurements. Against 4 measured apparent activation energies, of silanes with silica's OH and of water with Al–CH₃, with zero-point terms added, r²SCAN+rVV10 was off by 0.27 eV on average (31% of their mean size), and too low in 2. On the same structures the error was 0.26 eV (30%) in HSE06-D3(BJ), 0.28 eV (33%) in rev-vdW-DF2, 0.48 eV (56%) in RPBE. Of 5 differences over 0.3 eV between those cases, r²SCAN+rVV10 had the right sign in 3, and was off by 0.45 eV (55%) on average. One reference was measured in supercritical CO₂, and one is our slope through two measured rates. No barrier of a metal precursor, or on a nitride, was checked. As a rough test of energies, one molecule's ligand exchanges in r²SCAN+rVV10 released this share of a whole cycle's measured heat, which includes the film's condensation: 72% for Al₂O₃.", "In 97 random steps of this kind, searched with one potential, a second search with twice the tries found a path more than 0.1 eV lower, or one with no barrier, in 16, where barriers averaged 0.9 eV. Three slower ones hadn't ended, and neither search can find a mechanism that wasn't among its routes.", "On our structures, mostly of non-metals, VASP's single points repeated 133 of r²SCAN+rVV10's barriers to 0.008 eV on average (1% of their mean size), and 159 reaction energies to 0.012 eV (1%). A finer k-mesh moved such values by under 0.01 eV on average (under 1%), and by 0.17 eV at most.", "Energies are electronic ones, extrapolated to no smearing, with no zero-point, thermal or entropy terms and no spin–orbit coupling. They hold for this slab and coverage, and the slab's size wasn't varied for this case."], "doubts": ["Some of these results are doubtful; see the notes after them."], "reacting_bonds": {"where_the_product's_search_began": "at an NH bonded to three Ta, with that group's own hydrogen, from a start that also touches an NH bonded to three Ta", "bonds_to_form": ["H96–C118", "Zn109–N95"], "bonds_to_break": ["N95–H96", "Zn109–C118"], "pairs_that_the_search_drew_together": ["Zn109–N91"]}, "outcome": "No path for this step was found, so the barrier is unknown. One search ended thus: “The search hadn't ended after 84 DFT calculations.” The product is the lowest that a separate search with the potential found, relaxed by DFT.", "values": [{"quantity": "barrier", "definition": "No path was found.", "eV": null}, {"quantity": "adsorption energy", "definition": "The energy of the adsorbed complex less that of the reactants apart. It's negative where the gas binds, before it reacts. Only places near the reacting sites were searched.", "eV": {"r²SCAN+rVV10": -0.68, "rev-vdW-DF2": -0.47}}, {"quantity": "reaction energy", "definition": "The energy of the products apart less that of the reactants apart. It's negative where the step releases energy.", "eV": {"r²SCAN+rVV10": -1.42, "rev-vdW-DF2": -1.03, "RPBE": -0.44}, "agreement": "The slab's 2 methods with dispersion agree on the sign, and span 0.39 eV, or 27% of r²SCAN+rVV10's value. RPBE, without dispersion, has the same sign as r²SCAN+rVV10."}], "notes": ["In rev-vdW-DF2 the atoms' moments differ much from r²SCAN+rVV10's in the surface before the step, the adsorbed complex and the surface after the step.", "In RPBE the atoms' moments differ much from r²SCAN+rVV10's in the surface before the step, the adsorbed complex and the surface after the step."], "states": {"about": "All of these are r²SCAN+rVV10's, unless a key names another method. An atom's number is its place in the cell, and a bonded neighbour is any atom within about 1.3 times the sum of the covalent radii, which at a saddle can be a mere contact. Energies count from the surface before the step, with any arriving gas far away. Stiff vibrations are the harmonic ones above 1300 cm⁻¹, of the atoms around the reacting bonds alone. Atoms' moments are Hirshfeld's. Where a molecule has no bound empty level, its LUMO is a state of its box. The dipole is the whole cell's, and is positive where its positive end is on top.", "in_order": [{"state": "the surface before the step", "is": "a minimum", "lengths_Å": {"N95–H96": 1.01}, "stiff_vibrations_per_cm": [3528, 3529], "bonded_neighbours_Å": {"N91": "H92 1.01, Ta76 2.09, Ta79 2.09, Ta77 2.09", "N95": "H96 1.01, Ta82 2.09, Ta78 2.09, Ta79 2.09", "H96": "N95 1.01"}, "bader_charges_e": {"N91": -1.43, "N95": -1.43, "H96": 0.35}, "moments_muB": {"cell": 0.34, "N91": 0.02, "N95": 0.02, "H96": 0.0}, "work_function_eV": 2.92, "cell's_moment_by_method_muB": {"r²SCAN+rVV10": 0.3, "rev-vdW-DF2": 0.0, "RPBE": 0.0}, "dipole_e_Å": 1.13}, {"state": "the arriving gas", "is": "a molecule of ZnC₄H₁₀", "lengths_Å": {"Zn109–C118": 1.93}, "bonded_neighbours_Å": {"Zn109": "C111 1.93, C118 1.93", "C118": "H123 1.10, H122 1.10, C117 1.53, Zn109 1.93"}, "bader_charges_e": {"Zn109": 0.78, "C118": -0.31}, "homo_lumo_gap_eV": {"r²SCAN+rVV10": 5.15}}, {"state": "the adsorbed complex", "is": "a minimum off the path, the lowest that was found with the gas whole, which may lie at another site", "energy_eV": -0.68, "lengths_Å": {"Zn109–C118": 1.94, "Zn109–H86": 2.66, "Zn109–H92": 2.67}, "bonded_neighbours_Å": {"H86": "N85 1.01", "H92": "N91 1.01", "Zn109": "C118 1.94, C111 1.94", "C118": "H123 1.10, H122 1.10, C117 1.53, Zn109 1.94"}, "bader_charges_e": {"H86": 0.35, "H92": 0.35, "Zn109": 0.78, "C118": -0.32, "sum over the atoms from the gas": -0.01}, "moments_muB": {"cell": 0.0, "H86": 0.0, "H92": 0.0, "Zn109": 0.0, "C118": 0.0}, "work_function_eV": 3.0, "dipole_e_Å": 1.1}, {"state": "the surface after the step", "is": "a minimum", "lengths_Å": {"Zn109–N95": 1.85, "Zn109–N91": 3.47}, "stiff_vibrations_per_cm": [1449, 3007, 3038, 3516], "bonded_neighbours_Å": {"N91": "H92 1.01, Ta77 2.08, Ta76 2.10, Ta79 2.10", "N95": "Zn109 1.85, Ta78 2.02, Ta79 2.07, Ta82 2.07", "Zn109": "N95 1.85, C111 1.94"}, "bader_charges_e": {"N91": -1.43, "N95": -1.54, "Zn109": 0.96}, "moments_muB": {"cell": 0.11, "N91": -0.02, "N95": -0.03, "Zn109": 0.0}, "work_function_eV": 3.3, "dipole_e_Å": 0.95}, {"state": "the leaving gas", "is": "a molecule of C₂H₆", "lengths_Å": {"H96–C118": 1.09}, "bonded_neighbours_Å": {"H96": "C118 1.09", "C118": "H123 1.09, H122 1.09, H96 1.09, C117 1.52"}, "bader_charges_e": {"H96": -0.02, "C118": 0.06}, "homo_lumo_gap_eV": {"r²SCAN+rVV10": 8.37}}]}, "structures": {"about": "Positions in Å of the reacting groups and the atoms that hold them, with the vacuum along +z. The slab is periodic in its plane, so two bonded atoms may be printed a cell apart. The minima and saddles are r²SCAN+rVV10's.", "the surface before the step": "Ta76 0.00 2.93 14.64; Ta77 0.00 5.86 14.64; Ta78 2.54 1.47 14.64; Ta79 2.54 4.39 14.64; Ta82 5.08 2.93 14.64; N91 0.85 4.39 15.87; H92 0.85 4.39 16.88; N95 3.38 2.93 15.87; H96 3.39 2.92 16.88", "the surface after the step": "Ta76 0.01 2.93 14.64; Ta77 -0.02 5.86 14.64; Ta78 2.55 1.49 14.65; Ta79 2.54 4.38 14.65; Ta82 5.05 2.92 14.65; N91 0.83 4.42 15.87; H92 0.83 4.43 16.88; N95 3.37 2.91 15.85; Zn109 3.95 3.90 17.31; C110 5.09 5.86 19.16; C111 4.33 4.54 19.10; H112 5.28 6.18 20.19; H113 6.06 5.80 18.66; H114 4.54 6.67 18.66; H115 3.38 4.63 19.64; H116 4.89 3.76 19.63"}, "notes_on_the_results": {"doubts": ["The program warned of the electronic state or energy of the adsorbed complex (changed order, unconfirmed state).", "The single point of the surface after the step has a force of 0.12 eV/Å, where the run that made its structure had 0.03.", "The program warned of the electronic state or energy of the surface after the step (changed order, unconfirmed state)."]}, "run_times": ["search for the step's paths with the learned potential PET-MAD and D3(BJ) (123 atoms): 2,761 s on 16 vCPUs (AMD EPYC).", "first guesses at the step's saddles with the learned potential PET-MAD and D3(BJ) (123 atoms): 528 s on 16 vCPUs (AMD EPYC).", "searches for saddles and their ends with a learned potential, and not DFT, 3 runs (123 atoms): 14 to 209 s each on one shared H100.", "turning groups about their bonds, with no energies: 2 s on 4 vCPUs (AMD EPYC).", "relaxations with a learned potential, and not DFT, 2 runs (115 to 123 atoms): 20 to 36 s each on one shared H100.", "checks of the proposed structures with the learned potential PET-MAD and D3(BJ), 2 runs (123 atoms): 37 to 423 s each on 8 vCPUs (AMD EPYC).", "r²SCAN+rVV10 relaxation in our DFT code, with the learned potential PET-MAD choosing the steps (108 atoms): 159 s on 16 vCPUs (AMD EPYC).", "r²SCAN+rVV10 single point in our DFT code, with a search for lower electronic states (108 atoms): 7,406 s on 16 vCPUs (AMD EPYC).", "r²SCAN+rVV10 relaxation of a molecule in our DFT code, with the learned potential PET-MAD choosing the steps, 3 runs (8 to 15 atoms): 17 to 26 s each on 8 vCPUs (AMD EPYC).", "r²SCAN+rVV10 single point of a molecule in our DFT code, with a search for lower electronic states, 3 runs (8 to 15 atoms): 17 to 30 s each on 8 vCPUs (AMD EPYC, AMD EPYC 9755).", "r²SCAN+rVV10 search for saddles and their ends in our DFT code, with the learned potential PET-MAD choosing the steps (123 atoms): 57,312 s on 32 vCPUs (Intel Xeon).", "r²SCAN+rVV10 relaxation in our DFT code, with the learned potential PET-MAD choosing the steps, 8 runs (115 to 123 atoms): 1,709 to 6,735 s each on 32 vCPUs (AMD EPYC, Intel Xeon).", "r²SCAN+rVV10 single point in our DFT code, with a search for lower electronic states, 8 runs (115 to 123 atoms): 2,553 to 10,040 s each on 32 vCPUs (AMD EPYC, AMD EPYC 9755, Intel Xeon).", "search for the lowest product with the learned potential PET-MAD and D3(BJ) (123 atoms): 490 s on 16 vCPUs (AMD EPYC).", "rev-vdW-DF2 single point of a molecule in our DFT code, with a search for lower electronic states, 2 runs (8 to 15 atoms): 17 to 25 s each on 8 vCPUs (AMD EPYC 9755, Intel Xeon).", "RPBE single point of a molecule in our DFT code, with a search for lower electronic states, 2 runs (8 to 15 atoms): 9 to 13 s each on 8 vCPUs (AMD EPYC 9755, Intel Xeon).", "rev-vdW-DF2 single point in our DFT code, with a search for lower electronic states (108 atoms): 501 s on 16 vCPUs (AMD EPYC).", "RPBE single point in our DFT code, with a search for lower electronic states (108 atoms): 871 s on 16 vCPUs (AMD EPYC 9755).", "rev-vdW-DF2 single point in our DFT code, with a search for lower electronic states, 2 runs (115 to 123 atoms): 475 to 656 s each on 32 vCPUs (AMD EPYC 9755, Intel Xeon 6975P-C).", "RPBE single point in our DFT code, with a search for lower electronic states, 2 runs (115 to 123 atoms): 690 to 714 s each on 32 vCPUs (AMD EPYC 9755).", "r²SCAN+rVV10 force constants by finite differences in our DFT code, 2 runs (115 to 123 atoms): 9,569 to 11,617 s each on 32 vCPUs (AMD EPYC 9755, Intel Xeon 6975P-C).", "r²SCAN+rVV10 force constants by finite differences in our DFT code, 2 runs (8 to 15 atoms): 166 to 763 s each on 8 vCPUs (AMD EPYC 9755, Intel Xeon).", "r²SCAN+rVV10 force constants by finite differences in our DFT code (108 atoms): 3,131 s on 16 vCPUs (Intel Xeon)."]}